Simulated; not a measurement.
{"series": "Binding of L, with a charge of −2, to give Ti(III) with 1 × L, at a net charge of +1", "what_changes": "the ligand L", "about": "These values are gathered from the members' own records, and the series may have further members that aren't given here. A pair of members is compared in the methods that have both. The methods disagree on it if two put it in opposite orders, each by more than any stated margin, and it's otherwise too close to tell if one is within that margin. Signs are counted likewise. A percentage is null where the mean size is within the margin. Agreement between methods doesn't show that they're right.", "quantities": [{"quantity": "log₁₀ K of binding, with 12 outer waters", "methods_and_checks": ["Single points in def2-TZVPD and SMD water, with any CCSD(T) in a local approximation (DLPNO) and near its basis limit, on B3LYP-D4's structures and vibrations of the lowest forms that a learned potential proposed, at 25 °C. Any CCSD(T) has ωB97M-V's outer waters. All methods share their arrangements, which scatter by about 6 kJ/mol a solute, so small differences between members may be chance. Against 553 binding constants that were measured, or follow from measured constants, ωB97M-V's values with 12 outer waters were 2.5 powers of ten off on average (50% of their mean size), with a mean error of +1.8. The other methods' average misses were: PBE0-D3(BJ) 3.3, r²SCAN-D4 2.9, CCSD(T) 2.5 (on 131). Between like-charged cases that differ only in the ion or the ligand, the 2741 changes were off by 67% of their measured mean size, and 92% of the 1754 of a power of ten or more had the right sign. Within one oxidation state, the 2708 changes were off by 67% of their measured mean size, and 92% of the 1736 of a power of ten or more had the right sign. The check of ωB97M-V, whose marks were 2 powers of ten, 50% and 85%, was missed."], "members": [{"member": "1-hydroxyethane-1,1-diphosphonate, as C₂H₆O₇P₂²⁻", "note": "[Ti(H₂O)₆]³⁺ + C₂H₆O₇P₂²⁻ ⇌ [Ti(C₂H₆O₇P₂)(H₂O)₄]⁺ + 2 H₂O.", "ωB97M-V": 8.3, "PBE0-D3(BJ)": 10.2, "r²SCAN-D4": 8.4}, {"member": "L-tartrate, as C₄H₄O₆²⁻", "note": "[Ti(H₂O)₆]³⁺ + C₄H₄O₆²⁻ ⇌ [Ti(C₄H₄O₆)(H₂O)₄]⁺ + 2 H₂O.", "ωB97M-V": 7.9, "PBE0-D3(BJ)": 10.1, "r²SCAN-D4": 9.9}, {"member": "catecholate, as C₆H₄O₂²⁻", "note": "[Ti(H₂O)₆]³⁺ + C₆H₄O₂²⁻ ⇌ [Ti(C₆H₄O₂)(H₂O)₄]⁺ + 2 H₂O.", "ωB97M-V": 22.3, "PBE0-D3(BJ)": 21.7, "r²SCAN-D4": 21.3}, {"member": "malonate, as C₃H₂O₄²⁻", "note": "[Ti(H₂O)₆]³⁺ + C₃H₂O₄²⁻ ⇌ [Ti(C₃H₂O₄)(H₂O)₄]⁺ + 2 H₂O.", "ωB97M-V": 10.2, "PBE0-D3(BJ)": 11.1, "r²SCAN-D4": 10.7}, {"member": "oxalate, as C₂O₄²⁻", "note": "[Ti(H₂O)₆]³⁺ + C₂O₄²⁻ ⇌ [Ti(C₂O₄)(H₂O)₄]⁺ + 2 H₂O.", "ωB97M-V": 9.6, "PBE0-D3(BJ)": 10.4, "r²SCAN-D4": 10.6}, {"member": "phosphate, as HPO₄²⁻", "note": "[Ti(H₂O)₆]³⁺ + HPO₄²⁻ ⇌ [Ti(H₂PO₄)(OH)(H₂O)₄]⁺ + H₂O.", "ωB97M-V": 5.5, "PBE0-D3(BJ)": 5.7, "r²SCAN-D4": 5.9}, {"member": "sulfate, as SO₄²⁻", "note": "[Ti(H₂O)₆]³⁺ + SO₄²⁻ ⇌ [Ti(SO₄)(H₂O)₅]⁺ + H₂O.", "ωB97M-V": 5.5, "PBE0-D3(BJ)": 6.5, "r²SCAN-D4": 6.0}], "agreement": {"margin": 0.5, "all methods": {"on_each_member's_sign": {"agree": 7, "disagree": 0}, "on_each_pair's_order": {"agree": 16, "disagree": 0, "too_close_to_tell": 5}}, "PBE0-D3(BJ) against ωB97M-V": {"on_each_member's_sign": {"agree": 7, "disagree": 0}, "on_each_pair's_order": {"agree": 17, "disagree": 0, "too_close_to_tell": 4}, "mean_difference": 0.914, "mean_absolute_difference_as_percent_of_the_mean_size": 11.0, "mean_absolute_difference_in_changes_between_members_as_percent_of_their_mean_size": 19.5}, "r²SCAN-D4 against ωB97M-V": {"on_each_member's_sign": {"agree": 7, "disagree": 0}, "on_each_pair's_order": {"agree": 18, "disagree": 0, "too_close_to_tell": 3}, "mean_difference": 0.5, "mean_absolute_difference_as_percent_of_the_mean_size": 7.9, "mean_absolute_difference_in_changes_between_members_as_percent_of_their_mean_size": 17.7}}}, {"quantity": "log₁₀ K of binding, with no outer waters", "methods_and_checks": ["Single points in def2-TZVPD and SMD water, with any CCSD(T) in a local approximation (DLPNO) and near its basis limit, on B3LYP-D4's structures and vibrations of the lowest forms that a learned potential proposed, at 25 °C. Each species' form was chosen by ωB97M-V, allowing for outer waters, and so needn't be its lowest without them, or in another method. Against 553 binding constants that were measured, or follow from measured constants, ωB97M-V's values with no outer waters were 9.3 powers of ten off on average (185% of their mean size), with a mean error of +9.3. The other methods' average misses were: PBE0-D3(BJ) 10.0, r²SCAN-D4 10.1, LC-ωPBE-D3(BJ) 10.4, CCSD(T) 9.1 (on 188). Between like-charged cases that differ only in the ion or the ligand, the 2741 changes were off by 121% of their measured mean size, and 93% of the 1754 of a power of ten or more had the right sign. Within one oxidation state, the 2708 changes were off by 120% of their measured mean size, and 93% of the 1736 of a power of ten or more had the right sign. The check of ωB97M-V, whose marks were 2 powers of ten, 50% and 85%, was missed."], "members": [{"member": "1-hydroxyethane-1,1-diphosphonate, as C₂H₆O₇P₂²⁻", "note": "[Ti(H₂O)₆]³⁺ + C₂H₆O₇P₂²⁻ ⇌ [Ti(C₂H₆O₇P₂)(H₂O)₄]⁺ + 2 H₂O.", "ωB97M-V": 23.8, "PBE0-D3(BJ)": 25.5, "r²SCAN-D4": 24.2, "LC-ωPBE-D3(BJ)": 25.2}, {"member": "L-tartrate, as C₄H₄O₆²⁻", "note": "[Ti(H₂O)₆]³⁺ + C₄H₄O₆²⁻ ⇌ [Ti(C₄H₄O₆)(H₂O)₄]⁺ + 2 H₂O.", "ωB97M-V": 20.4, "PBE0-D3(BJ)": 21.2, "r²SCAN-D4": 21.9, "LC-ωPBE-D3(BJ)": 20.7}, {"member": "catecholate, as C₆H₄O₂²⁻", "note": "[Ti(H₂O)₆]³⁺ + C₆H₄O₂²⁻ ⇌ [Ti(C₆H₄O₂)(H₂O)₄]⁺ + 2 H₂O.", "ωB97M-V": 41.7, "PBE0-D3(BJ)": 42.2, "r²SCAN-D4": 43.1, "LC-ωPBE-D3(BJ)": 42.3}, {"member": "malonate, as C₃H₂O₄²⁻", "note": "[Ti(H₂O)₆]³⁺ + C₃H₂O₄²⁻ ⇌ [Ti(C₃H₂O₄)(H₂O)₄]⁺ + 2 H₂O.", "ωB97M-V": 24.7, "PBE0-D3(BJ)": 25.7, "r²SCAN-D4": 26.4, "LC-ωPBE-D3(BJ)": 25.0}, {"member": "oxalate, as C₂O₄²⁻", "note": "[Ti(H₂O)₆]³⁺ + C₂O₄²⁻ ⇌ [Ti(C₂O₄)(H₂O)₄]⁺ + 2 H₂O.", "ωB97M-V": 23.9, "PBE0-D3(BJ)": 24.3, "r²SCAN-D4": 25.2, "LC-ωPBE-D3(BJ)": 23.9}, {"member": "phosphate, as HPO₄²⁻", "note": "[Ti(H₂O)₆]³⁺ + HPO₄²⁻ ⇌ [Ti(H₂PO₄)(OH)(H₂O)₄]⁺ + H₂O.", "ωB97M-V": 25.4, "PBE0-D3(BJ)": 26.4, "r²SCAN-D4": 27.2, "LC-ωPBE-D3(BJ)": 25.1}, {"member": "sulfate, as SO₄²⁻", "note": "[Ti(H₂O)₆]³⁺ + SO₄²⁻ ⇌ [Ti(SO₄)(H₂O)₅]⁺ + H₂O.", "ωB97M-V": 16.8, "PBE0-D3(BJ)": 18.3, "r²SCAN-D4": 19.4, "LC-ωPBE-D3(BJ)": 16.7}], "agreement": {"margin": 0.5, "all methods": {"on_each_member's_sign": {"agree": 7, "disagree": 0}, "on_each_pair's_order": {"agree": 17, "disagree": 1, "too_close_to_tell": 3}}, "PBE0-D3(BJ) against ωB97M-V": {"on_each_member's_sign": {"agree": 7, "disagree": 0}, "on_each_pair's_order": {"agree": 19, "disagree": 0, "too_close_to_tell": 2}, "mean_difference": 0.986, "mean_absolute_difference_as_percent_of_the_mean_size": 3.9, "mean_absolute_difference_in_changes_between_members_as_percent_of_their_mean_size": 7.1}, "r²SCAN-D4 against ωB97M-V": {"on_each_member's_sign": {"agree": 7, "disagree": 0}, "on_each_pair's_order": {"agree": 20, "disagree": 0, "too_close_to_tell": 1}, "mean_difference": 1.53, "mean_absolute_difference_as_percent_of_the_mean_size": 6.1, "mean_absolute_difference_in_changes_between_members_as_percent_of_their_mean_size": 9.2}, "LC-ωPBE-D3(BJ) against ωB97M-V": {"on_each_member's_sign": {"agree": 7, "disagree": 0}, "on_each_pair's_order": {"agree": 17, "disagree": 0, "too_close_to_tell": 4}, "mean_difference": 0.314, "mean_absolute_difference_as_percent_of_the_mean_size": 1.7, "mean_absolute_difference_in_changes_between_members_as_percent_of_their_mean_size": 7.9}}}, {"quantity": "the product's shortest bond from the centre to that ligand, in Å", "methods_and_checks": ["B3LYP-D4 in C-PCM water, with no outer waters. Each species' form was chosen by ωB97M-V, allowing for outer waters, and so needn't be its lowest without them, or in another method."], "members": [{"member": "1-hydroxyethane-1,1-diphosphonate, as C₂H₆O₇P₂²⁻", "note": "In [Ti(C₂H₆O₇P₂)(H₂O)₄]⁺.", "B3LYP-D4": 1.913}, {"member": "L-tartrate, as C₄H₄O₆²⁻", "note": "In [Ti(C₄H₄O₆)(H₂O)₄]⁺.", "B3LYP-D4": 1.864}, {"member": "catecholate, as C₆H₄O₂²⁻", "note": "In [Ti(C₆H₄O₂)(H₂O)₄]⁺.", "B3LYP-D4": 1.96}, {"member": "malonate, as C₃H₂O₄²⁻", "note": "In [Ti(C₃H₂O₄)(H₂O)₄]⁺.", "B3LYP-D4": 1.93}, {"member": "oxalate, as C₂O₄²⁻", "note": "In [Ti(C₂O₄)(H₂O)₄]⁺.", "B3LYP-D4": 1.983}, {"member": "phosphate, as HPO₄²⁻", "note": "In [Ti(H₂PO₄)(OH)(H₂O)₄]⁺.", "B3LYP-D4": 2.051}, {"member": "sulfate, as SO₄²⁻", "note": "In [Ti(SO₄)(H₂O)₅]⁺.", "B3LYP-D4": 1.899}]}]}